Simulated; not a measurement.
{"material": "amorphous SiO₂/largely crystalline HfO₂ with an oxide layer of 75% La and 25% P", "family": "dipole layers between amorphous silica and largely crystalline hafnia", "design": {"dopant": "La", "codopant": "P", "share": 25}, "added_cations_1e14_per_cm2": {"La": 5.44, "P": 1.81}, "method": "Learned potentials made this structure. NEP89 quenched the two films, and PET-MAD relaxed them, and then, with every mass set to 25 u, melted the middle of the stack at 5000 K, held it at 3200 K for 4.5 ps, cooled it to 1400 K in 9 ps and then to 100 K, and relaxed it. r²SCAN at 500 eV (PAW, Γ point, dipole correction) then relaxed it for up to 12 steps, towards 0.12 eV/Å. Atoms tagged 0 stayed where the potentials put them, and those tagged 2 moved as one body. The undoped stacks' and crystalline oxides' values were calculated beforehand in the DFT code, with the same PAW files. A threshold shift is the vacuum step of a blank, which is the same stack with a layer of HfO₂, less this stack's. In trials with P alone, no chain of bonds joined the silica to the hafnia in 3 of 16 cells. The shift of such a cell is that of two separate faces with the oxide between them, and not of a bonded gate stack.", "check_against_measurements": "This method missed its check: for six elements, differences between mean shifts were 0.32 V off, where 0.25 was allowed and predicting no change gives 0.44. That supports a large change's direction, and not its size. The other quantities are unchecked. No measured shift was compared for P.", "limits": "There is no silicon channel, gate metal or fixed charge, and the layer was put at the interface by hand. The potentials have no explicit long-range electrostatics. PET-MAD's energies favour large dipoles more than r²SCAN's do, so it probably exaggerates differences between layers. The slab's free faces can set its gap. The melt's height is fixed by an assumed volume for each oxide, which the added thickness mostly repeats.", "note": "This is one small glass. Its step scatters from glass to glass by 0.6 to 1.2 V, depending on the layer, so only the mean of many is a prediction. A state's shares are as the DFT code divides it among the atoms, and another division would give other shares.", "zero_of_the_shifts": "The blank only adds HfO₂ to HfO₂, which should shift nothing, yet its vacuum step lies 0.26 ± 0.05 V from that of the stack with no layer, for an unknown cause. So the zero of these shifts is unsure by about that much, and those from the blank were mostly more negative than the measured ones.", "threshold_shift_of_all_cells_V": {"mean": -0.515, "standard_error": 0.074, "cells": 128, "mean_from_the_stack_with_no_layer": -0.25}, "r2SCAN": {"vacuum_step_hafnia_less_silica_eV": 0.458, "slab_gap_eV": 3.231, "highest_filled_state_shares": {"O": 0.93, "Si": 0.0, "Hf": 0.06, "P": 0.0, "La": 0.01}, "lowest_empty_state_shares": {"O": 0.45, "Si": 0.19, "Hf": 0.0, "P": 0.0, "La": 0.36}, "threshold_shift_V": -1.424, "largest_force_left_eV_per_angstrom": 0.09, "dopants": {"La": {"effective_coordination_number": 5.18, "oxygen_bond_angstrom": 2.397, "share_of_its_oxygens_on_Si": 0.39, "share_of_its_oxygens_on_Hf": 0.52}, "P": {"effective_coordination_number": 3.98, "oxygen_bond_angstrom": 1.542, "share_of_its_oxygens_on_Si": 0.0, "share_of_its_oxygens_on_Hf": 0.5}}, "Si_O_Si_bridges": 43, "oxygens_on_one_Si": 10, "O_O_bonds": 0}, "HSE06_on_that_structure": {"vacuum_step_hafnia_less_silica_eV": 0.495, "slab_gap_eV": 4.113}, "structure_from_the_learned_potentials": {"cell_angstrom": [10.5, 10.5, 30.0], "elements": "O Si Si Si O O O Si O O O O O O O Si O O Si Si O O Si O O Si O O Si O Si O Si O Si O O O Si O O O O O Si Si O O O Si O O O O Si O O Si O O O O O Si O Si O Si Si Si O O O O Hf O O O Hf Hf O Hf O Hf Hf O O Hf O O O O Hf O O O O Hf Hf O O O Hf O O Hf O O O O Hf O Hf Hf O O Hf Hf Hf O O O O O O O O O Hf O O Hf Hf Hf Hf O O O O Hf O O O O P La O O O O O O O O P La O La O O La O La La O O", "tags": "0001010110010101001110110111000101111000000100001001010101111010110001011212121111122222121211121222222211212221121212112122121111212212112221111111111111111111111111", "positions_angstrom": [[7.743, 0.365, 5.694], [9.655, 6.299, 8.312], [7.18, 1.645, 6.569], [8.644, 7.158, 11.242], [1.966, 5.513, 5.896], [2.872, 3.905, 9.882], [10.245, 7.582, 7.527], [2.318, 9.238, 10.404], [0.831, 9.764, 10.786], [6.762, 8.245, 5.499], [7.498, 1.3, 8.147], [9.395, 0.843, 10.752], [8.402, 5.485, 7.662], [6.5, 3.362, 16.917], [0.429, 5.288, 8.234], [2.84, 1.141, 11.979], [3.124, 0.401, 6.92], [3.268, 7.054, 7.658], [2.873, 6.791, 12.135], [5.506, 6.225, 11.243], [9.677, 6.58, 12.35], [9.973, 4.476, 5.942], [0.181, 7.016, 13.607], [8.184, 0.968, 17.188], [5.882, 6.712, 7.486], [3.619, 4.021, 11.311], [7.066, 6.639, 11.436], [7.067, 10.243, 10.283], [1.796, 0.036, 7.79], [5.55, 1.588, 6.369], [4.544, 6.226, 8.245], [2.565, 7.716, 10.826], [3.195, 3.532, 8.336], [9.183, 6.687, 9.799], [2.447, 2.577, 16.406], [1.834, 3.82, 17.268], [3.7, 2.529, 11.965], [1.057, 1.199, 8.684], [6.973, 10.341, 8.696], [4.412, 6.795, 5.36], [4.245, 4.676, 7.862], [9.366, 8.758, 5.508], [4.045, 2.17, 8.445], [0.209, 5.622, 14.423], [7.913, 9.271, 6.088], [8.308, 4.665, 6.264], [7.144, 5.593, 5.461], [2.264, 9.379, 8.835], [3.026, 0.41, 13.413], [2.872, 6.86, 6.08], [5.365, 10.351, 8.338], [4.884, 6.575, 9.789], [7.734, 9.245, 7.737], [3.346, 10.4, 10.993], [6.051, 6.814, 5.875], [4.097, 2.665, 16.406], [7.751, 3.126, 6.238], [8.25, 10.284, 11.41], [8.762, 8.751, 11.395], [8.759, 4.03, 21.09], [2.689, 5.168, 12.044], [1.903, 3.441, 7.324], [1.346, 1.655, 11.426], [0.908, 4.65, 6.801], [4.518, 7.027, 12.334], [5.565, 1.969, 16.685], [0.64, 10.018, 6.819], [0.274, 8.526, 6.328], [4.538, 0.976, 7.487], [0.474, 0.79, 10.297], [1.712, 7.989, 5.69], [7.607, 0.115, 12.854], [1.814, 7.517, 16.076], [2.211, 5.802, 22.819], [9.464, 2.2, 20.665], [10.184, 2.306, 22.612], [6.883, 8.277, 14.789], [2.212, 9.302, 22.822], [5.567, 5.271, 17.168], [4.963, 5.68, 20.497], [7.714, 2.333, 19.423], [9.831, 5.441, 20.448], [10.262, 0.823, 14.556], [3.678, 9.301, 24.219], [6.342, 0.558, 23.117], [7.458, 2.309, 22.82], [4.93, 5.807, 22.635], [6.342, 7.556, 23.118], [1.27, 6.073, 18.909], [4.973, 0.555, 24.592], [8.701, 7.452, 16.311], [7.788, 4.058, 24.636], [9.87, 9.192, 20.425], [3.475, 4.388, 20.86], [10.317, 2.054, 18.789], [7.455, 9.307, 22.822], [3.673, 7.406, 20.494], [3.678, 2.3, 24.219], [8.935, 2.306, 24.2], [10.227, 7.556, 24.567], [7.786, 0.559, 24.635], [10.183, 5.805, 22.612], [3.677, 5.801, 24.217], [4.93, 9.306, 22.636], [2.759, 2.264, 19.351], [1.56, 0.739, 19.032], [2.53, 7.55, 24.636], [0.682, 9.311, 18.793], [2.53, 4.051, 24.635], [4.973, 7.552, 24.593], [1.098, 0.551, 23.1], [4.073, 6.242, 16.028], [2.102, 7.901, 19.366], [1.098, 4.051, 23.097], [4.149, 4.904, 18.552], [2.529, 0.551, 24.64], [8.706, 2.912, 17.68], [8.935, 5.805, 24.2], [2.249, 4.226, 19.319], [1.926, 2.721, 14.881], [10.228, 4.053, 24.568], [8.882, 7.283, 20.304], [10.225, 0.556, 24.568], [4.973, 4.055, 24.594], [6.174, 7.54, 20.918], [4.931, 2.308, 22.636], [5.937, 0.409, 20.899], [5.964, 9.2, 18.974], [4.756, 9.208, 20.557], [0.817, 4.026, 20.796], [2.212, 2.3, 22.822], [7.23, 7.628, 19.125], [1.097, 7.552, 23.098], [8.934, 9.305, 24.2], [7.298, 0.34, 19.023], [7.457, 5.806, 22.821], [6.464, 5.746, 18.907], [6.115, 4.174, 21.063], [7.788, 7.556, 24.634], [6.342, 4.057, 23.118], [10.183, 9.306, 22.612], [9.32, 4.759, 18.505], [0.672, 0.587, 20.88], [8.619, 0.325, 20.693], [7.264, 7.199, 15.846], [1.548, 9.936, 15.024], [8.503, 9.203, 18.765], [5.931, 0.947, 15.432], [1.791, 7.332, 13.193], [5.146, 4.628, 11.394], [10.271, 8.432, 14.275], [0.88, 7.772, 20.977], [3.844, 8.717, 15.374], [6.957, 5.75, 15.475], [3.339, 7.563, 16.316], [4.956, 2.435, 20.235], [9.576, 3.55, 15.986], [10.485, 3.124, 14.027], [6.349, 7.402, 17.1], [3.51, 7.938, 17.786], [5.295, 9.908, 13.897], [3.064, 9.926, 19.752], [0.091, 5.722, 16.749], [8.534, 10.158, 15.256], [5.556, 1.215, 18.11], [1.984, 1.06, 16.941]]}, "structure_after_r2SCAN": {"cell_angstrom": [10.5, 10.5, 30.0], "elements": "O Si Si Si O O O Si O O O O O O O Si O O Si Si O O Si O O Si O O Si O Si O Si O Si O O O Si O O O O O Si Si O O O Si O O O O Si O O Si O O O O O Si O Si O Si Si Si O O O O Hf O O O Hf Hf O Hf O Hf Hf O O Hf O O O O Hf O O O O Hf Hf O O O Hf O O Hf O O O O Hf O Hf Hf O O Hf Hf Hf O O O O O O O O O Hf O O Hf Hf Hf Hf O O O O Hf O O O O P La O O O O O O O O P La O La O O La O La La O O", "tags": "0001010110010101001110110111000101111000000100001001010101111010110001011212121111122222121211121222222211212221121212112122121111212212112221111111111111111111111111", "positions_angstrom": [[7.743, 0.365, 5.694], [9.655, 6.299, 8.312], [7.18, 1.645, 6.569], [8.684, 7.197, 11.222], [1.966, 5.513, 5.896], [2.884, 3.931, 9.871], [10.245, 7.582, 7.527], [2.378, 9.289, 10.405], [0.891, 9.798, 10.821], [6.762, 8.245, 5.499], [7.498, 1.3, 8.147], [9.421, 0.863, 10.718], [8.402, 5.485, 7.662], [6.524, 3.394, 16.767], [0.429, 5.288, 8.234], [2.88, 1.2, 11.934], [3.124, 0.401, 6.92], [3.268, 7.054, 7.658], [2.955, 6.841, 12.114], [5.561, 6.244, 11.228], [9.744, 6.644, 12.292], [9.973, 4.476, 5.942], [0.257, 7.055, 13.544], [8.219, 0.999, 17.053], [5.882, 6.712, 7.486], [3.669, 4.067, 11.288], [7.118, 6.658, 11.399], [7.074, 10.272, 10.274], [1.796, 0.036, 7.79], [5.55, 1.588, 6.369], [4.544, 6.226, 8.245], [2.679, 7.778, 10.804], [3.195, 3.532, 8.336], [9.195, 6.688, 9.781], [2.469, 2.597, 16.239], [1.838, 3.831, 17.093], [3.746, 2.576, 11.927], [1.057, 1.199, 8.684], [6.973, 10.341, 8.696], [4.412, 6.795, 5.36], [4.245, 4.676, 7.862], [9.366, 8.758, 5.508], [4.045, 2.17, 8.445], [0.309, 5.634, 14.3], [7.913, 9.271, 6.088], [8.308, 4.665, 6.264], [7.144, 5.593, 5.461], [2.264, 9.379, 8.835], [3.078, 0.42, 13.327], [2.872, 6.86, 6.08], [5.365, 10.351, 8.338], [4.91, 6.581, 9.774], [7.734, 9.245, 7.737], [3.387, 10.498, 10.9], [6.051, 6.814, 5.875], [4.118, 2.699, 16.256], [7.751, 3.126, 6.238], [8.279, 10.312, 11.383], [8.798, 8.789, 11.303], [8.772, 4.045, 20.948], [2.756, 5.227, 12.002], [1.903, 3.441, 7.324], [1.375, 1.704, 11.404], [0.908, 4.65, 6.801], [4.596, 7.058, 12.314], [5.585, 2.012, 16.544], [0.64, 10.018, 6.819], [0.274, 8.526, 6.328], [4.538, 0.976, 7.487], [0.503, 0.807, 10.309], [1.712, 7.989, 5.69], [7.654, 0.14, 12.817], [1.832, 7.593, 15.982], [2.227, 5.811, 22.656], [9.48, 2.215, 20.518], [10.2, 2.316, 22.449], [6.91, 8.281, 14.596], [2.228, 9.311, 22.659], [5.552, 5.288, 17.002], [4.975, 5.697, 20.333], [7.733, 2.349, 19.282], [9.838, 5.455, 20.314], [10.261, 0.821, 14.47], [3.693, 9.31, 24.056], [6.358, 0.567, 22.954], [7.473, 2.318, 22.657], [4.945, 5.816, 22.472], [6.358, 7.565, 22.955], [1.306, 6.093, 18.75], [4.988, 0.564, 24.429], [8.697, 7.365, 16.093], [7.803, 4.067, 24.473], [9.893, 9.196, 20.25], [3.482, 4.412, 20.692], [10.341, 2.089, 18.64], [7.47, 9.316, 22.659], [3.695, 7.43, 20.337], [3.693, 2.31, 24.056], [8.95, 2.315, 24.037], [10.242, 7.565, 24.404], [7.802, 0.568, 24.472], [10.198, 5.814, 22.449], [3.692, 5.81, 24.054], [4.945, 9.316, 22.473], [2.782, 2.285, 19.187], [1.588, 0.759, 18.898], [2.545, 7.56, 24.473], [0.715, 9.333, 18.623], [2.545, 4.06, 24.472], [4.988, 7.562, 24.43], [1.113, 0.56, 22.937], [4.046, 6.259, 15.851], [2.136, 7.92, 19.211], [1.113, 4.06, 22.934], [4.163, 4.898, 18.382], [2.545, 0.56, 24.477], [8.715, 2.954, 17.562], [8.95, 5.814, 24.037], [2.262, 4.239, 19.161], [1.97, 2.692, 14.703], [10.243, 4.062, 24.405], [8.896, 7.309, 20.143], [10.24, 0.565, 24.405], [4.988, 4.064, 24.43], [6.202, 7.553, 20.749], [4.946, 2.317, 22.473], [5.97, 0.415, 20.732], [5.997, 9.202, 18.802], [4.79, 9.221, 20.393], [0.821, 4.034, 20.629], [2.228, 2.309, 22.658], [7.254, 7.633, 18.953], [1.112, 7.561, 22.934], [8.949, 9.314, 24.037], [7.323, 0.345, 18.866], [7.472, 5.816, 22.658], [6.46, 5.775, 18.724], [6.125, 4.199, 20.89], [7.803, 7.565, 24.471], [6.358, 4.066, 22.955], [10.198, 9.315, 22.449], [9.308, 4.802, 18.365], [0.696, 0.598, 20.725], [8.648, 0.318, 20.513], [7.252, 7.165, 15.63], [1.591, 9.982, 14.943], [8.534, 9.205, 18.546], [5.976, 1.001, 15.299], [1.86, 7.405, 13.136], [5.206, 4.644, 11.354], [10.326, 8.458, 14.214], [0.9, 7.786, 20.803], [3.876, 8.745, 15.242], [6.88, 5.75, 15.22], [3.365, 7.594, 16.183], [4.972, 2.445, 20.08], [9.576, 3.61, 15.867], [10.475, 3.116, 13.924], [6.371, 7.397, 16.899], [3.587, 7.94, 17.651], [5.34, 9.954, 13.819], [3.097, 9.95, 19.598], [0.122, 5.736, 16.633], [8.582, 10.104, 15.237], [5.584, 1.236, 17.954], [2.008, 1.086, 16.795]]}, "run_times": ["melt and quench of 2 cells with the learned potential PET-MAD, 64 runs (166 atoms): 2,518 to 6,995 s each on 4 vCPUs (AMD EPYC, Intel Xeon).", "r²SCAN relaxation, 128 runs (166 atoms): 120 to 967 s each on 16 vCPUs (AMD EPYC, Intel Xeon).", "HSE06 single point, 4 runs (166 atoms): 465 to 1,938 s each on 16 vCPUs (AMD EPYC, Intel Xeon)."]}